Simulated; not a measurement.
{"material": "Pt(111) on LaInO₃(001) (orthorhombic perovskite structure)", "family": "metal films on oxides and halides", "design": {"metal": "Pt(111)", "substrate": "LaInO3(001)"}, "interface": "Pt(111) on LaInO₃(001) (orthorhombic perovskite structure)", "metal_structure": "fcc", "model": "A clean film on a clean face, at 0 K. It is strained to a common cell with at least six of its atoms to a layer, and never to a smaller one or a multiple of that, even where the two lattices match, so it usually meets the face at many different sites. The work of adhesion is the work to part them, or twice the metal's surface energy if that is less. The contact angle follows from it by the Young–Dupré equation.", "method": "r²SCAN+rVV10 with PAW at 450 eV, in the DFT code. The learned potential PET-MAD searched for the face's reconstruction and the film's placing, and DFT relaxed the lowest that it found, with the ceramic's lower half held and the film's outer layers rigid. There is no dipole correction. Each material's crystal and surface energy, and an insulator's band edges, were calculated once beforehand, and aren't among this design's timed runs.", "check_against_measurements": {"summary": "The work of adhesion was compared with published wetting, mostly read at second hand (Harding 1970, Ogino 1973, Li 1992, Gladkikh 2015, and others). Nearly all is of liquid drops, whose works were divided by 0.78, the median ratio of the liquids' measured tensions to the calculated surface energies. On 46 pairs, changes were 0.73 J/m² off, against 0.84 for predicting none, but changes of substrate alone were no better than predicting none, and Fe, Co and Ni on silica came out about 1 J/m² too low. So the least change is supported only for a change of metal. A single contact angle, fitted to all pairs, does better, at 0.60. Pairs that reacted in the laboratory were left out, though some are allowed here, such as Ti on MgO. The angle was not scored, and the height and the barrier are unchecked. Three pairs that were found later, on Y₂O₃ and BaTiO₃, were missed by 0.4 to 0.6 J/m², and leave those figures nearly as they are. Only 16 of the listed crystals were compared, so the rest are unchecked, as are films of Sb, Bi and compounds.", "properties": {"work of adhesion": {"bar": "missed, with an error in a change of 0.73 J/m² where at most 0.45 was allowed, and 73% of signs right where 80% were needed", "least_change_taken_as_resolved": "0.8 J/m²"}}, "failed": {"a work of adhesion's change between two substrates": "an error in a change of 0.68 J/m², against a bar of 0.45 and 0.60 for predicting no change"}}, "work_of_adhesion_J_per_m2": 1.79, "work_to_part_J_per_m2": 1.79, "work_to_part_before_sides_relax_J_per_m2": 2.41, "work_to_part_by_PET_MAD_J_per_m2": 1.29, "contact_angle_degrees": 99, "metal_surface_energy_J_per_m2": 2.1, "ceramic_surface_energy_mean_of_both_faces_J_per_m2": 1.44, "first_layer_above_highest_ceramic_atom_angstrom": 1.96, "first_layer_to_nearest_ceramic_atom": {"Pt–O": {"least_angstrom": 2.04, "mean_angstrom": 2.69}, "Pt–La": {"least_angstrom": 3.0, "mean_angstrom": 3.52}, "Pt–In": {"least_angstrom": 2.74, "mean_angstrom": 3.37}}, "in_the_top_angstrom_of_a_cell_of_the_bare_face": "3 O, 2 La and 2 In", "area_angstrom2": 97.5, "film_principal_strains": [0.0693, -0.0236], "angle_as_laid_between_film_shortest_in_plane_bond_and_face_shortest_repeat_degrees": 24.8, "k_mesh": [3, 3, 1], "electron_barrier_with_HSE06_edges_eV": 2.07, "ceramic_HSE06_gap_on_its_mesh_eV": 4.39, "barrier_range_over_the_middle_atoms_eV": 0.49, "barrier_definition": "The bulk's HSE06 conduction edge, lined up on the electrostatic potential at the slab's middle atoms, less the slab's r²SCAN+rVV10 Fermi level. The range is the span of those atoms' line-ups. That span is between single sites of a thin, relaxed slab, and isn't the mean's error. In 173 test designs the innermost atoms alone moved the mean by at most about 0.25 eV.", "bulk_HSE06_and_r2SCAN_edges_seconds_on_16_CPUs": 162, "crystals": ["LaInO₃ is indexed in Pnma, with a = 5.934 Å, b = 8.219 Å, c = 5.718 Å, as DFT relaxed it. It started from the Crystallography Open Database's entry 2013696, which PET-MAD relaxed first."], "structure_relaxed_by_PET_MAD": {"cell_angstrom": [[5.934, 8.219, 0.0], [-5.934, 8.219, 0.0], [0.0, 0.0, 29.956]], "elements": ["O", "O", "O", "O", "O", "O", "La", "La", "In", "In", "In", "In", "La", "La", "O", "O", "O", "O", "O", "O", "O", "O", "O", "O", "O", "O", "La", "La", "In", "In", "In", "In", "La", "La", "O", "O", "O", "O", "O", "O", "O", "O", "O", "O", "O", "O", "La", "La", "In", "In", "In", "In", "La", "La", "O", "O", "O", "O", "O", "O", "O", "O", "O", "O", "O", "O", "La", "La", "In", "In", "In", "In", "La", "La", "O", "O", "O", "O", "O", "O", "Pt", "Pt", "Pt", "Pt", "Pt", "Pt", "Pt", "Pt", "Pt", "Pt", "Pt", "Pt", "Pt", "Pt", "Pt", "Pt", "Pt", "Pt", "Pt", "Pt", "Pt", "Pt", "Pt", "Pt", "Pt", "Pt", "Pt", "Pt", "Pt", "Pt", "Pt", "Pt", "Pt", "Pt", "Pt", "Pt", "Pt", "Pt", "Pt", "Pt", "Pt", "Pt", "Pt", "Pt", "Pt", "Pt", "Pt", "Pt", "Pt", "Pt", "Pt", "Pt", "Pt", "Pt", "Pt", "Pt"], "positions_angstrom": [[-2.152, 12.416, 5.5], [-2.152, 4.197, 5.5], [3.782, 8.13, 5.5], [-2.152, 8.13, 5.5], [0.314, 10.273, 5.646], [0.314, 2.054, 5.646], [2.743, 6.163, 6.271], [-3.191, 6.163, 6.271], [5.682, 8.302, 6.353], [-0.253, 8.302, 6.353], [-0.253, 4.025, 6.353], [-0.253, 12.244, 6.353], [-3.24, 10.273, 6.011], [2.694, 10.273, 6.011], [0.272, 6.164, 6.522], [0.272, 14.383, 6.522], [1.663, 3.704, 7.445], [1.663, 11.923, 7.445], [-4.272, 8.623, 7.445], [1.662, 8.623, 7.445], [-1.091, 11.975, 8.256], [-1.091, 3.756, 8.256], [-1.092, 8.572, 8.255], [4.842, 8.572, 8.255], [3.23, 6.164, 8.518], [-2.704, 6.164, 8.518], [0.292, 2.054, 9.151], [0.292, 10.273, 9.151], [-2.988, 8.228, 9.166], [2.946, 8.228, 9.166], [2.946, 4.099, 9.167], [2.946, 12.318, 9.167], [-0.289, 14.383, 9.259], [-0.289, 6.164, 9.259], [-3.253, 10.273, 9.793], [2.681, 10.273, 9.793], [1.177, 4.597, 10.318], [1.177, 12.816, 10.318], [1.177, 7.732, 10.318], [-4.758, 7.732, 10.318], [-1.806, 12.85, 10.931], [-1.783, 4.648, 10.897], [4.13, 7.685, 10.933], [-1.794, 7.704, 10.921], [-0.298, 10.301, 11.472], [-0.282, 2.009, 11.447], [2.634, 6.149, 12.014], [-3.27, 6.165, 11.981], [5.917, 8.183, 12.066], [-0.035, 8.241, 12.064], [-0.035, 4.093, 12.072], [-0.039, 12.346, 12.05], [-2.738, 10.278, 12.185], [3.228, 10.26, 12.148], [0.266, 6.182, 12.657], [0.262, 14.354, 12.687], [1.774, 3.661, 13.175], [1.773, 11.859, 13.177], [-4.142, 8.636, 13.171], [1.77, 8.726, 13.227], [-1.333, 12.016, 13.906], [-1.338, 3.461, 13.634], [-1.28, 8.84, 13.763], [4.675, 8.406, 13.868], [2.865, 6.148, 14.459], [-2.425, 6.18, 14.241], [0.038, 1.884, 14.936], [0.302, 10.449, 14.76], [-2.933, 8.17, 14.983], [2.886, 8.223, 15.083], [2.706, 4.067, 15.094], [3.085, 12.45, 14.988], [-0.479, 14.287, 14.938], [-0.104, 6.328, 14.974], [-3.526, 10.185, 15.594], [3.198, 10.343, 15.57], [0.477, 4.133, 15.689], [1.069, 12.56, 15.708], [0.848, 8.409, 15.771], [-4.803, 7.556, 15.765], [-0.866, 14.049, 17.89], [-0.485, 17.054, 17.794], [-2.628, 18.708, 17.647], [1.205, 12.312, 17.725], [2.193, 18.254, 17.679], [0.049, 20.122, 17.665], [-2.199, 21.67, 17.575], [1.593, 15.304, 17.715], [2.656, 21.114, 17.744], [0.433, 22.798, 17.937], [4.128, 16.256, 17.567], [-2.893, 15.769, 17.733], [0.712, 25.486, 17.716], [4.725, 19.291, 17.753], [-0.316, 12.456, 20.021], [0.089, 15.47, 20.029], [-2.033, 17.254, 19.993], [-4.173, 18.946, 19.905], [2.628, 16.618, 19.957], [0.54, 18.412, 19.92], [-1.622, 20.122, 19.89], [2.192, 13.695, 19.924], [3.09, 19.495, 20.002], [0.961, 21.253, 20.049], [-1.24, 23.035, 20.008], [3.479, 22.469, 20.055], [1.394, 24.226, 20.049], [5.19, 17.713, 19.944], [0.192, 10.927, 22.189], [0.616, 13.862, 22.189], [-1.503, 15.623, 22.189], [-3.623, 17.385, 22.189], [3.159, 15.036, 22.189], [1.04, 16.798, 22.189], [-1.079, 18.559, 22.189], [-3.199, 20.32, 22.189], [3.583, 17.972, 22.189], [1.464, 19.733, 22.189], [-0.656, 21.494, 22.189], [4.007, 20.907, 22.189], [1.888, 22.668, 22.189], [-0.232, 24.43, 22.189], [-0.938, 14.058, 24.456], [-0.514, 16.993, 24.456], [-2.634, 18.754, 24.456], [1.181, 12.297, 24.456], [2.029, 18.167, 24.456], [-0.09, 19.929, 24.456], [-2.21, 21.69, 24.456], [1.605, 15.232, 24.456], [2.453, 21.103, 24.456], [0.334, 22.864, 24.456], [4.148, 16.406, 24.456], [-3.058, 15.819, 24.456], [0.757, 25.799, 24.456], [4.572, 19.342, 24.456]]}, "structure_relaxed_by_DFT": {"cell_angstrom": [[5.934, 8.219, 0.0], [-5.934, 8.219, 0.0], [0.0, 0.0, 29.956]], "elements": ["O", "O", "O", "O", "O", "O", "La", "La", "In", "In", "In", "In", "La", "La", "O", "O", "O", "O", "O", "O", "O", "O", "O", "O", "O", "O", "La", "La", "In", "In", "In", "In", "La", "La", "O", "O", "O", "O", "O", "O", "O", "O", "O", "O", "O", "O", "La", "La", "In", "In", "In", "In", "La", "La", "O", "O", "O", "O", "O", "O", "O", "O", "O", "O", "O", "O", "La", "La", "In", "In", "In", "In", "La", "La", "O", "O", "O", "O", "O", "O", "Pt", "Pt", "Pt", "Pt", "Pt", "Pt", "Pt", "Pt", "Pt", "Pt", "Pt", "Pt", "Pt", "Pt", "Pt", "Pt", "Pt", "Pt", "Pt", "Pt", "Pt", "Pt", "Pt", "Pt", "Pt", "Pt", "Pt", "Pt", "Pt", "Pt", "Pt", "Pt", "Pt", "Pt", "Pt", "Pt", "Pt", "Pt", "Pt", "Pt", "Pt", "Pt", "Pt", "Pt", "Pt", "Pt", "Pt", "Pt", "Pt", "Pt", "Pt", "Pt", "Pt", "Pt", "Pt", "Pt"], "positions_angstrom": [[-2.152, 12.416, 5.5], [-2.152, 4.197, 5.5], [3.782, 8.13, 5.5], [-2.152, 8.13, 5.5], [0.314, 10.273, 5.646], [0.314, 2.054, 5.646], [2.743, 6.163, 6.271], [-3.191, 6.163, 6.271], [5.682, 8.302, 6.353], [-0.253, 8.302, 6.353], [-0.253, 4.025, 6.353], [-0.253, 12.244, 6.353], [-3.24, 10.273, 6.011], [2.694, 10.273, 6.011], [0.272, 6.164, 6.522], [0.272, 14.383, 6.522], [1.663, 3.704, 7.445], [1.663, 11.923, 7.445], [-4.272, 8.623, 7.445], [1.662, 8.623, 7.445], [-1.091, 11.975, 8.256], [-1.091, 3.756, 8.256], [-1.092, 8.572, 8.255], [4.842, 8.572, 8.255], [3.23, 6.164, 8.518], [-2.704, 6.164, 8.518], [0.292, 2.054, 9.151], [0.292, 10.273, 9.151], [-2.988, 8.228, 9.166], [2.946, 8.228, 9.166], [2.946, 4.099, 9.167], [2.946, 12.318, 9.167], [-0.289, 14.383, 9.259], [-0.289, 6.164, 9.259], [-3.253, 10.273, 9.793], [2.681, 10.273, 9.793], [1.177, 4.597, 10.318], [1.177, 12.816, 10.318], [1.177, 7.732, 10.318], [-4.758, 7.732, 10.318], [-1.815, 12.843, 10.942], [-1.788, 4.635, 10.905], [4.121, 7.702, 10.943], [-1.802, 7.718, 10.931], [-0.294, 10.301, 11.483], [-0.282, 2.011, 11.466], [2.645, 6.16, 12.004], [-3.258, 6.161, 11.964], [5.918, 8.18, 12.049], [-0.037, 8.239, 12.054], [-0.032, 4.098, 12.061], [-0.036, 12.344, 12.036], [-2.746, 10.281, 12.169], [3.223, 10.253, 12.128], [0.255, 6.178, 12.645], [0.262, 14.356, 12.677], [1.754, 3.633, 13.189], [1.775, 11.863, 13.162], [-4.164, 8.654, 13.175], [1.767, 8.713, 13.208], [-1.331, 12.016, 13.889], [-1.324, 3.472, 13.64], [-1.279, 8.838, 13.756], [4.671, 8.393, 13.858], [2.838, 6.141, 14.452], [-2.409, 6.184, 14.23], [0.099, 1.897, 14.828], [0.328, 10.436, 14.715], [-2.919, 8.158, 14.978], [2.892, 8.219, 15.08], [2.727, 4.064, 15.095], [3.087, 12.454, 14.968], [-0.45, 14.279, 14.905], [-0.063, 6.304, 14.948], [-3.499, 10.177, 15.552], [3.118, 10.346, 15.525], [0.516, 4.115, 15.681], [1.072, 12.559, 15.678], [0.846, 8.394, 15.75], [-4.802, 7.552, 15.74], [-0.85, 14.091, 17.876], [-0.434, 17.117, 17.764], [-2.608, 18.751, 17.595], [1.214, 12.333, 17.698], [2.238, 18.247, 17.638], [0.063, 20.071, 17.633], [-2.16, 21.651, 17.586], [1.612, 15.285, 17.695], [2.678, 21.138, 17.759], [0.454, 22.802, 17.918], [4.15, 16.234, 17.582], [-2.87, 15.82, 17.747], [0.719, 25.526, 17.684], [4.743, 19.306, 17.744], [-0.326, 12.475, 19.971], [0.083, 15.49, 19.976], [-2.035, 17.272, 19.943], [-4.187, 18.945, 19.85], [2.622, 16.627, 19.908], [0.551, 18.432, 19.875], [-1.628, 20.103, 19.846], [2.179, 13.7, 19.888], [3.091, 19.506, 19.95], [0.962, 21.244, 19.993], [-1.249, 23.018, 19.957], [3.464, 22.492, 20.01], [1.392, 24.244, 19.994], [5.176, 17.708, 19.896], [0.159, 10.928, 22.115], [0.583, 13.863, 22.115], [-1.536, 15.625, 22.115], [-3.656, 17.386, 22.115], [3.126, 15.038, 22.115], [1.007, 16.799, 22.115], [-1.113, 18.56, 22.115], [-3.232, 20.321, 22.115], [3.55, 17.973, 22.115], [1.431, 19.734, 22.115], [-0.689, 21.495, 22.115], [3.974, 20.908, 22.115], [1.854, 22.67, 22.115], [-0.265, 24.431, 22.115], [-0.971, 14.059, 24.382], [-0.548, 16.994, 24.382], [-2.667, 18.756, 24.382], [1.148, 12.298, 24.382], [1.996, 18.169, 24.382], [-0.124, 19.93, 24.382], [-2.243, 21.691, 24.382], [1.572, 15.233, 24.382], [2.42, 21.104, 24.382], [0.3, 22.865, 24.382], [4.115, 16.407, 24.382], [-3.091, 15.82, 24.382], [0.724, 25.801, 24.382], [4.539, 19.343, 24.382]]}, "run_times": ["search of a film's placings with PET-MAD (136 atoms): 79 s on 16 vCPUs (AMD EPYC).", "r²SCAN+rVV10 relaxation of a slab, 5 runs (56 to 136 atoms): 54 to 511 s each on 16 vCPUs (AMD EPYC).", "r²SCAN+rVV10 levels of a slab (136 atoms): 141 s on 16 vCPUs (AMD EPYC)."]}